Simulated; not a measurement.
{"formula": "Rh3B2", "space_group": "Fdd2", "property": "electric field gradients and quadrupole couplings", "method": {"name": "r²SCAN", "program": "dft", "known_error": "In our tests on 74 crystals, 83 quadrupole couplings of various elements lay typically 10% from the measured ones, and within 25% four times in five, though small ones can be far off."}, "notes": ["The gradients are for atoms at rest. Vzz is the tensor's principal value of largest size. A coupling is the size of eQVzz/h, for the isotope's tabulated quadrupole moment Q (Stone, IAEA, INDC(NDS)-0833, 2021). A site's number counts its element's sites in the structure's order."], "caution": "Some of these results are doubtful; see the notes after them.", "structure": {"cell": {"a": 10.187, "b": 12.131, "c": 3.744}, "sites": [["Rh", "8a", 0, 0, 0], ["Rh", "16b", 0.0077, 0.1682, 0.4996], ["B", "16b", 0.0891, 0.3278, 0.5094]], "relaxed_in": "r²SCAN", "starting_structure": "a calculated one from the Alexandria database"}, "values": {"sites": {"Rh1": {"Vzz_1e21_V_per_m2": -3.23, "asymmetry": 0.59}, "Rh2": {"Vzz_1e21_V_per_m2": 4.02, "asymmetry": 0.59}, "B": {"Vzz_1e21_V_per_m2": 0.47, "asymmetry": 0.65, "Vzz_axis": "at 74° to its shortest bond (to Rh)", "isotope": "11B", "quadrupole_coupling_size_MHz": 0.459, "highest_NQR_line_MHz": 0.245}}}, "ground_state": {"method": "r²SCAN", "program": "dft", "energy_above_hull_meV_per_atom": 46, "magnetic_order": "none"}, "notes_on_the_results": {"notes": ["By Löwdin's projections, B's p orbital along the axis of Vzz holds 0.78 electrons, and the two across it 0.82 each on average. These counts move charge from anions to cations, so they compare only between sites with like neighbours, and to about 0.03 electron. In our tests an imbalance of under 0.2 electron followed the gradient poorly.", "At Rh1 and Rh2, a coarser mesh of k-points may change the gradient by up to a quarter, or by 0.04 × 10²¹ V/m² where it is small.", "The remaining notes are on the crystal's structure and ground state.", "The crystal lies 46 meV per atom above another structure of this formula, one from our own calculations in space group P6_3/mmc."]}, "run_times": {"this_property": ["r²SCAN single point with electric field gradients, 2 runs (10 atoms): 30 s (3,600 k-points) and 34 s (2,187 k-points) on 16 vCPUs.", "r²SCAN single point (10 atoms, 900 k-points): 37 s on 4 vCPUs (AMD EPYC).", "Together these used 20 vCPU-minutes."]}}